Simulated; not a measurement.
{"formula": "Ce2Rh3Sb4", "space_group": "Pnma", "property": "a calculation that gave no result", "of": {"calculation": "relaxation and ground state"}, "method": {"name": "r²SCAN", "program": "dft"}, "structure": {"cell": {"a": 16.253, "b": 4.579, "c": 10.937}, "sites": [["Ce", "4c", 0.0035, 0.25, 0.2459], ["Ce", "4c", 0.2503, 0.25, 0.0842], ["Rh", "4c", 0.0567, 0.25, 0.9648], ["Rh", "4c", 0.0927, 0.25, 0.553], ["Rh", "4c", 0.3174, 0.25, 0.7737], ["Sb", "4c", 0.1513, 0.25, 0.7714], ["Sb", "4c", 0.2101, 0.25, 0.383], ["Sb", "4c", 0.3955, 0.25, 0.5631], ["Sb", "4c", 0.4321, 0.25, 0.9453]], "relaxed_in": null, "starting_structure": "a calculated one from the Materials Project"}, "notes_on_the_results": {"notes": ["It was stopped before it finished."]}, "run_times": {"relaxation_and_ground_state": ["The learned potential PET-MAD, first guess at the structure, which DFT may not use (36 atoms): 12 s on 4 vCPUs (AMD EPYC).", "r²SCAN single point, 11 runs (spin-polarised): from 4.6 min (36 atoms, 60 k-points, light settings) to 34 min (36 atoms, 165 k-points) on 16 vCPUs, summing to 3.2 h.", "r²SCAN single point, 28 runs (spin-polarised, light settings): from 7.2 min (36 atoms, 72 k-points) to 89 min (72 atoms, 36 k-points) on 32 vCPUs, summing to 19 h.", "r²SCAN relaxation, 2 runs (36 atoms, spin-polarised): 53 min (48 k-points, 7 steps) and 54 min (165 k-points, 4 steps) on 16 vCPUs (Intel Xeon).", "r²SCAN single point, with its SCF unconverged, 24 runs (spin-polarised, light settings): from 6.0 min (36 atoms, 60 k-points) to 53 min (72 atoms, 36 k-points) on 16 vCPUs, summing to 13 h.", "r²SCAN single point, 2 runs (light settings): 10 s (36 atoms, 60 k-points) and 3.1 min (72 atoms, 36 k-points, spin-polarised) on 16 vCPUs.", "Together these used 889 vCPU-hours."]}}